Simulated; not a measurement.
{"formula": "RaMnF4", "space_group": "Cmc2_1", "property": "band gap", "method": {"name": "HSE06, without phonons or spin–orbit coupling, but for the values that name the coupling", "program": "dft"}, "notes": ["Whether the gap is direct is judged in the zone of the magnetic cell, which is twice as large as the crystal's primitive cell and folds its bands.", "Excitations within a partly filled d shell can absorb light far below this gap.", "That is with the moments along c, and is only an estimate, since a magnet's band edges may be other states in the two methods.", "The remaining notes are on the crystal's structure and ground state.", "Nearly all the compounds of Ra from which the hull is built are copies of like elements' compounds, so a missing competing phase is likelier than usual.", "r²SCAN+U can choose the wrong magnetic order, or give one to a crystal that really has none."], "values": {"band_gap_eV": 4.97, "gap_type": "direct", "least_direct_gap_eV": 4.97, "band_gap_with_spin_orbit_eV": 4.97, "sizes_of_the_largest_moments_within_atomic_spheres_μB": {"Mn": 4.21}}, "structure": {"cell": {"a": 4.338, "b": 15.08, "c": 6.083}, "sites": [["Ra", "4a", 0, 0.1502, 0], ["Mn", "4a", 0, 0.4137, 0.0399], ["F", "4a", 0, 0.0775, 0.553], ["F", "4a", 0, 0.3005, 0.2414], ["F", "4a", 0, 0.3301, 0.7712], ["F", "4a", 0, 0.4677, 0.3696]], "relaxed_in": "r²SCAN+U (U = 1.7 eV on Mn)", "starting_structure": "a guess, made by putting other elements into another crystal's structure, with its cell estimated from like compounds, by learned potentials and a fit to DFT's volumes"}, "ground_state": {"method": "r²SCAN+U", "program": "dft", "energy_above_hull_meV_per_atom": 0, "band_gap_eV": 3.92, "band_gap_with_spin_orbit_eV": 3.93, "magnetic_order": "antiferromagnetic"}, "notes_on_the_results": {"notes": ["Spin–orbit coupling doesn't change the gap in r²SCAN+U on this structure, and so is taken not to change HSE06's."], "on_the_method": {"known_error": "We have no test on such salts of divalent manganese, and in our tests on ten ionic halides without moments, to which it gave 4 to 6 eV, HSE06 was 1.1 to 2.6 eV narrower than the measured band gap."}}, "run_times": {"this_property": ["HSE06 single point with band energies (24 atoms, 12 k-points, bands at 3 k-points, spin-polarised): 61 s on 32 vCPUs (Intel Xeon)."]}}